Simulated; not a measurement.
{"formula": "InV6Se8", "space_group": "P-1", "property": "band gap", "method": {"name": "HSE06, without phonons or spin–orbit coupling", "program": "dft", "known_error": "In our tests on 44 magnetic insulators of 3d metals, HSE06 missed the measured gap, mostly an edge of absorption, by 0.7 eV on average, and was usually too wide."}, "notes": ["Whether the gap is direct is judged in the zone of the magnetic cell, which is twice as large as the crystal's primitive cell and folds its bands.", "HSE06 can open a false gap in a magnetic chalcogenide, pnictide or intermetallic compound of V, Cr, Fe, Co or Ni that is really a metal, or make a real gap far too wide: in one of our tests three times the measured one.", "HSE06 with spin–orbit coupling isn't set up here for magnets.", "Spin–orbit coupling, which is left out, may change this gap.", "The remaining notes are on the crystal's structure and ground state.", "A non-collinear magnetic order, of which none was calculated, may be lower.", "r²SCAN can choose the wrong magnetic order, or give one to a crystal that really has none."], "caution": "The crystal's structure or ground state is in some doubt; see the notes after the results.", "structure": {"cell": {"a": 3.666, "b": 9.735, "c": 9.784, "alpha": 119.62, "beta": 90.22, "gamma": 90.6}, "sites": [["In", "1a", 0, 0, 0], ["V", "2i", 0.2392, 0.49, 0.3609], ["V", "2i", 0.243, 0.6373, 0.124], ["V", "2i", 0.2586, 0.8734, 0.5162], ["Se", "2i", 0.2468, 0.9518, 0.3018], ["Se", "2i", 0.2515, 0.3472, 0.0471], ["Se", "2i", 0.2536, 0.3317, 0.6671], ["Se", "2i", 0.2563, 0.6968, 0.6523]], "relaxed_in": "r²SCAN", "starting_structure": "a calculated one, made by putting other elements into a structure from the Materials Project or the Crystallography Open Database and relaxing it with the learned potential PET-OMat"}, "values": {"band_gap_eV": 0.86, "gap_type": "indirect", "least_direct_gap_eV": 0.98, "band_gap_with_spin_orbit_eV": null}, "ground_state": {"method": "r²SCAN", "program": "dft", "energy_above_hull_meV_per_atom": 53, "band_gap_eV": 0.07, "magnetic_order": "antiferromagnetic"}, "notes_on_the_results": {"notes": ["The remaining notes are on the crystal's structure and ground state.", "The crystal's relaxation began in space group P-6 with 15 atoms in the primitive cell, and didn't keep that symmetry.", "Calculated moments can open a gap as narrow as this crystal's in one that is really a metal, as r²SCAN's do in TaSe₂, though a real gap may also be wider."]}, "run_times": {"this_property": ["HSE06 single point with band energies, 3 runs (30 atoms, 12 k-points, bands at 7 k-points, spin-polarised): 2.0 to 5.0 min each on 32 vCPUs, summing to 12 min.", "PBEsol+U single point, 2 runs (30 atoms, 8 k-points, spin-polarised): 19 to 25 s each on 4 vCPUs.", "PBEsol+U search for the lowest filling of the orbitals (30 atoms, 8 k-points, spin-polarised, light settings): 98 s on 16 vCPUs (AMD EPYC).", "Together these used 6.8 vCPU-hours."]}}